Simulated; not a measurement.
{"material": "amorphous In₂O₃", "defect": "Ru in place of In", "method": "These results are calculated by density functional theory, in the hybrid HSE06 unless a key names another functional. The film is modelled by 6 periodic cells, with no surface, which were chosen from 8 for a low energy and a wide gap. First the learned potential PET-MAD-S 1.6 quenched them from the melt at about 60 K/ps, with springs to keep hot anions from pairing. r²SCAN then aged each by keeping whichever of over 100 local disturbances lowered it, and r²SCAN+rVV10 relaxed it to zero stress. Plain r²SCAN then relaxed its atoms once more. Each site is a random In atom of a cell. The film only relaxes about the defect, and isn't melted or annealed with it, so an impurity that was there during growth may be bonded otherwise. Our plane-wave PAW DFT code relaxed each charge at fixed volume and spin, first in r²SCAN (500 eV) from distorted starts and from the neighbouring charges' structures, and then in HSE06 (450 eV) from the best of those, at the k-point (¼, ¼, ¼), with Γ too for the band edges. Spin–orbit coupling and zero-point motion are left out. Charged cells have Kumagai and Oba's correction, and vertical levels that of Gake et al., both in our own code, with the film's dielectric constants from perturbation theory in r²SCAN, at Γ in one to three of its cells.", "known_error": "In our tests, mostly on vacancies, H and main-group guests in oxides and nitrides, a site's thermodynamic level in HSE06 moved by 0.05 eV in VASP at the same structures (root mean square), by 0.2 in a cell four times as large, and by 0.2 with 60% more starts, which moved a mean of six sites by 0.1. Most hardly moved, and a few by 1 eV or more. Those starts moved HSE06's vertical levels by 0.4 eV, and formation energies in both HSE06 and r²SCAN by 0.2, apart from two sites in Si₃N₄. Where we compared them, HSE06's gaps of such cells lay from about 1.5 eV under measured ones (SiO₂ and AlN) to about 1 over (Nb₂O₅), so whether a level near an edge is in a real film's gap isn't settled.", "check_against_measurements": "In HSE06, eleven vertical levels in amorphous oxides were 0.9 eV from measured absorption, photoemission and detrapping energies (root mean square), which misses our bar of 0.6, though an absorption also has the attraction that these leave out. The error in a change was 1.2 eV, against 2.1 for predicting none. HSE06's thermodynamic levels in two silicate glasses failed against redox potentials in melts: under 80% of pairs were in order, and changes were worse than predicting none. A melt compensates each charge and these cells don't, and the errors follow the defect's charge, by about 1 eV for each unit.", "definitions": "A level is the Fermi level at which two relaxed charges are equal in energy, whatever barrier lies between them. A vertical level keeps the atoms of its first charge, and has no attraction between electron and hole. Each method's edges are its own highest filled and lowest empty levels of the same cell with nothing added. They can be tail states, and they and the film's own traps can lie on the miscoordinated atoms that a fast quench leaves. U is the level at which a charge gains an electron less that at which it loses one. It is given only at sites where every carrier is on or beside the defect, and the spin on the Ru changes in both steps with no bond between anions made or broken, so its mean needn't be the difference of the mean levels. A carrier counts as spread if under about half of it lies in a sphere of 15 atoms' volume. So small a cell can't hold a shallow, hydrogen-like state. A state with no unpaired electron is spin-restricted. Each method has its own state of each charge, which is the lowest that it found, except that one with a spread carrier has to be 0.7 eV lower to count, and one with a carrier trapped elsewhere 0.5 eV. Charges that weren't tried can be lower, as the film itself can trap further carriers. A bond is any contact within 0.45 Å of the covalent radii's sum that no third atom bridges at over 80°. Formation energies have the Fermi level at the method's own valence edge, and exchange atoms with hcp Ru and tetragonal In. They leave out what the glass itself gained, where undoing the defect shows a gain. If the Ru held all the change, its formal valence would be the charge plus 3.", "charges_tried": ["+3", "+2", "+1", "0", "−1"], "sites": 6, "levels": [{"charges": "+3/+2", "above_valence_edge_in_hse06_ev": {"mean": 0.51, "standard_deviation": 0.16, "sites": 6}, "below_conduction_edge_in_hse06_ev": {"mean": 1.61, "standard_deviation": 0.24, "sites": 6}, "above_valence_edge_by_site_in_hse06_ev": [0.58, 0.62, 0.47, 0.29, 0.37, 0.7], "above_valence_edge_in_r2scan_ev": {"mean": -0.03, "standard_deviation": 0.15, "sites": 6}}, {"charges": "+2/+1", "above_valence_edge_in_hse06_ev": {"mean": 1.58, "standard_deviation": 0.25, "sites": 6}, "below_conduction_edge_in_hse06_ev": {"mean": 0.54, "standard_deviation": 0.23, "sites": 6}, "above_valence_edge_by_site_in_hse06_ev": [1.23, 1.75, 1.73, 1.63, 1.84, 1.32], "above_valence_edge_in_r2scan_ev": {"mean": 1.11, "standard_deviation": 0.26, "sites": 6}}, {"charges": "+1/0", "above_valence_edge_in_hse06_ev": {"mean": 2.62, "standard_deviation": 0.26, "sites": 6}, "below_conduction_edge_in_hse06_ev": {"mean": -0.5, "standard_deviation": 0.2, "sites": 6}, "above_valence_edge_by_site_in_hse06_ev": [2.57, 2.68, 2.51, 2.8, 2.95, 2.19], "above_valence_edge_in_r2scan_ev": {"mean": 1.88, "standard_deviation": 0.32, "sites": 4}, "notes_on_hse06": ["At all 6 sites it lies above the conduction edge, so charge 0 is at best metastable."]}, {"charges": "0/−1", "above_valence_edge_in_hse06_ev": {"mean": 3.28, "standard_deviation": 0.44, "sites": 3}, "below_conduction_edge_in_hse06_ev": {"mean": -1.08, "standard_deviation": 0.45, "sites": 3}, "above_valence_edge_by_site_in_hse06_ev": [3.54, null, 3.54, null, 2.77, null], "above_valence_edge_in_r2scan_ev": {"mean": 2.4, "standard_deviation": 0.49, "sites": 3}, "notes_on_hse06": ["At 3 of the 6 sites it lies above the conduction edge, so charge −1 is at best metastable.", "At 3 of the 6 sites there is no value, as a carrier is spread over the cell at charge −1."]}, {"charges": "+1/−1", "above_valence_edge_in_hse06_ev": {"mean": 2.98, "standard_deviation": 0.1, "sites": 3}, "below_conduction_edge_in_hse06_ev": {"mean": -0.78, "standard_deviation": 0.11, "sites": 3}, "above_valence_edge_by_site_in_hse06_ev": [3.05, null, 3.02, null, 2.86, null], "above_valence_edge_in_r2scan_ev": {"mean": 2.21, "standard_deviation": 0.1, "sites": 4}, "notes_on_hse06": ["At 3 of the 6 sites it lies above the conduction edge, so charge −1 is at best metastable.", "At 3 of the 6 sites there is no value, as a carrier is spread over the cell at charge −1."]}], "vertical_levels": [{"from_charge": "+3", "to_charge": "+2", "above_valence_edge_in_hse06_ev": {"mean": 1.63, "standard_deviation": 0.25, "sites": 6}, "below_conduction_edge_in_hse06_ev": {"mean": 0.49, "standard_deviation": 0.24, "sites": 6}, "above_valence_edge_by_site_in_hse06_ev": [1.64, 1.88, 1.85, 1.21, 1.72, 1.49]}, {"from_charge": "+2", "to_charge": "+3", "above_valence_edge_in_hse06_ev": {"mean": -0.45, "standard_deviation": 0.22, "sites": 5}, "below_conduction_edge_in_hse06_ev": {"mean": 2.55, "standard_deviation": 0.34, "sites": 5}, "above_valence_edge_by_site_in_hse06_ev": [null, -0.52, -0.51, -0.56, -0.59, -0.05], "notes_on_hse06": ["At 1 of the 6 sites there is no value, as a carrier lay away from the defect, the orbital nearest the gap wasn't the defect's, the changed state wasn't found on it, or a calculation failed. The mean leaves such sites out.", "At 5 of the 6 sites it lies within the valence band."]}, {"from_charge": "+2", "to_charge": "+1", "above_valence_edge_in_hse06_ev": {"mean": 2.46, "standard_deviation": 0.11, "sites": 6}, "below_conduction_edge_in_hse06_ev": {"mean": -0.34, "standard_deviation": 0.13, "sites": 6}, "above_valence_edge_by_site_in_hse06_ev": [2.31, 2.55, 2.54, 2.41, 2.59, 2.37], "notes_on_hse06": ["At all 6 sites it lies within the conduction band."]}, {"from_charge": "+1", "to_charge": "+2", "above_valence_edge_in_hse06_ev": {"mean": 0.64, "standard_deviation": 0.35, "sites": 6}, "below_conduction_edge_in_hse06_ev": {"mean": 1.48, "standard_deviation": 0.29, "sites": 6}, "above_valence_edge_by_site_in_hse06_ev": [0.54, 0.94, 0.54, 0.84, 0.96, 0.04]}, {"from_charge": "0", "to_charge": "+1", "above_valence_edge_in_hse06_ev": {"mean": 1.62, "standard_deviation": 0.28, "sites": 6}, "below_conduction_edge_in_hse06_ev": {"mean": 0.5, "standard_deviation": 0.29, "sites": 6}, "above_valence_edge_by_site_in_hse06_ev": [1.37, 1.89, 1.62, 2.02, 1.46, 1.37]}, {"from_charge": "−1", "to_charge": "0", "above_valence_edge_in_hse06_ev": {"mean": 2.24, "standard_deviation": 0.62, "sites": 3}, "below_conduction_edge_in_hse06_ev": {"mean": -0.03, "standard_deviation": 0.62, "sites": 3}, "above_valence_edge_by_site_in_hse06_ev": [2.8, null, 2.33, null, 1.58, null], "notes_on_hse06": ["At 2 of the 6 sites it lies within the conduction band.", "At 3 of the 6 sites there is no value, as a carrier lay away from the defect, the orbital nearest the gap wasn't the defect's, the changed state wasn't found on it, or a calculation failed. The mean leaves such sites out."]}], "u_by_charge_in_hse06_ev": {"+2": {"mean": 1.08, "standard_deviation": 0.36, "sites": 6}, "+1": {"mean": 1.03, "standard_deviation": 0.21, "sites": 6}, "0": {"mean": 0.61, "standard_deviation": 0.68, "sites": 3}}, "states_in_hse06": [{"charge": "+3", "sites_by_where_its_carriers_lie": {"on or beside the defect": 6}, "sites_where_it_is_the_lowest_of_the_charges_tried_somewhere_in_the_gap": 6, "sites_by_unpaired_electrons": {"2": 5, "0": 1}, "sites_by_element_with_most_spin": {"Ru": 5}, "spin_on_the_added_Ru_where_the_state_has_unpaired_electrons": {"mean": 1.21, "standard_deviation": 0.07, "sites": 5}, "bonds_of_the_added_Ru": {"O": {"mean_number": 5.3, "mean_length_angstrom": 1.88}}, "formation_energy_in_r2scan_ev": {"mean": -0.04, "standard_deviation": 0.48, "sites": 6}}, {"charge": "+2", "sites_by_where_its_carriers_lie": {"on or beside the defect": 6}, "sites_where_it_is_the_lowest_of_the_charges_tried_somewhere_in_the_gap": 6, "sites_by_unpaired_electrons": {"3": 5, "1": 1}, "sites_by_element_with_most_spin": {"Ru": 6}, "spin_on_the_added_Ru_where_the_state_has_unpaired_electrons": {"mean": 1.78, "standard_deviation": 0.58, "sites": 6}, "bonds_of_the_added_Ru": {"O": {"mean_number": 5.7, "mean_length_angstrom": 1.95}}, "formation_energy_in_r2scan_ev": {"mean": -0.07, "standard_deviation": 0.55, "sites": 6}}, {"charge": "+1", "sites_by_where_its_carriers_lie": {"on or beside the defect": 6}, "sites_where_it_is_the_lowest_of_the_charges_tried_somewhere_in_the_gap": 6, "sites_by_unpaired_electrons": {"2": 4, "4": 2}, "sites_by_element_with_most_spin": {"Ru": 6}, "spin_on_the_added_Ru_where_the_state_has_unpaired_electrons": {"mean": 1.94, "standard_deviation": 0.67, "sites": 6}, "bonds_of_the_added_Ru": {"O": {"mean_number": 5.7, "mean_length_angstrom": 2.02}}, "formation_energy_in_r2scan_ev": {"mean": 1.04, "standard_deviation": 0.33, "sites": 6}}, {"charge": "0", "sites_by_where_its_carriers_lie": {"on or beside the defect": 6}, "sites_where_it_is_the_lowest_of_the_charges_tried_somewhere_in_the_gap": 0, "sites_by_unpaired_electrons": {"1": 3, "3": 3}, "sites_by_element_with_most_spin": {"Ru": 6}, "spin_on_the_added_Ru_where_the_state_has_unpaired_electrons": {"mean": 1.58, "standard_deviation": 0.81, "sites": 6}, "bonds_of_the_added_Ru": {"O": {"mean_number": 5.5, "mean_length_angstrom": 2.09}}, "formation_energy_in_r2scan_ev": {"mean": 3.07, "standard_deviation": 0.07, "sites": 4}}, {"charge": "−1", "sites_by_where_its_carriers_lie": {"on or beside the defect": 3, "some spread over the cell": 3}, "sites_where_it_is_the_lowest_of_the_charges_tried_somewhere_in_the_gap": 0, "sites_by_unpaired_electrons": {"0": 2, "2": 1}, "sites_by_element_with_most_spin": {"Ru": 1}, "spin_on_the_added_Ru_where_the_state_has_unpaired_electrons": {"mean": 1.66, "sites": 1}, "bonds_of_the_added_Ru": {"O": {"mean_number": 5.3, "mean_length_angstrom": 2.12}, "In": {"mean_number": 0.7, "mean_length_angstrom": 2.68}}, "formation_energy_in_r2scan_ev": {"mean": 5.4, "standard_deviation": 0.36, "sites": 4}}], "film": {"cells": 6, "atoms_in_a_cell": {"In": 42, "O": 63}, "atoms_of_all_its_cells_by_number_of_bonds_in_r2scan": {"In": {"4": 3, "5": 90, "6": 153, "7": 6}, "O": {"3": 90, "4": 288}}, "density_in_r2scan_rvv10_g_per_cm3": 7.04, "static_dielectric_constant_in_r2scan": 15.31, "electronic_dielectric_constant_in_r2scan": 4.63, "gap_in_hse06_ev": 2.12, "gap_in_r2scan_ev": 1.12, "cells_found_to_trap_one_hole_stably_with_nothing_added_in_hse06": "6 of 6", "level_of_that_hole_above_valence_edge_in_hse06_ev": {"mean": 0.68, "standard_deviation": 0.09, "sites": 6}, "cells_found_to_trap_one_electron_stably_with_nothing_added_in_hse06": "0 of 6"}, "run_times": ["a batch of r²SCAN relaxations in our DFT code, 166 runs (105 atoms): 16 to 1,198 s each on 16 vCPUs (AMD EPYC, Intel Xeon).", "a batch of r²SCAN single points in our DFT code, 6 runs (105 atoms): 11 to 14 s each on 16 vCPUs (AMD EPYC).", "a batch of HSE06 relaxations in our DFT code, 51 runs (105 atoms): 76 to 3,177 s each on 16 vCPUs (AMD EPYC, Intel Xeon).", "a batch of HSE06 single points in our DFT code, 12 runs (105 atoms): 35 to 2,063 s each on 16 vCPUs (AMD EPYC)."]}